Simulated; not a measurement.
{"subject": "A step of wet etching: the Si–O bond of Si(CH₃)₂F–OSiH₃, attacked in water by H₃O⁺ (hydrolysis), with 3 further water molecules", "context": "The cluster is a free molecule that stands for one site of a low-k organosilicate, with no lattice to hold it. The etchant is met in acid baths. Clusters and etchants are crossed systematically, so this needn't be a workable etch, and one step's rate isn't a film's etch rate.", "cluster_smiles": "C[Si:1](C)(F)[O:2][SiH3]", "etchant_smiles": "[OH3+:3]", "numbered_atoms": "1 is the centre, 2 leaves it, and 3 or an atom like it attacks. Protons on N, O, S and halogens are free to move, so the names are of the starting forms.", "total_charge": 1, "method": {"search": "A learned potential (OrbMol-v2), with a correction for the solvent that we fitted to DFT, searched at random for the complexes, intermediates and saddles, with protons passing directly or by way of the other molecules. It kept only paths on which the named etchant breaks the named bond, though a water may bind the centre too, and which leave the cluster's other bonds whole. So an attack by another of the molecules, on another bond or on a capping group may be faster. Most of that search ran on a quicker network that we taught to copy the potential, which then refined the lowest. All structures are closed shells, so no path by way of radicals, or of the solid's own electrons and holes, was searched.", "structures_and_vibrations": "B3LYP-D4 in PySCF, in a C-PCM continuum of water with SMD's radii (but at least 2 Å for metals), then converged the lowest candidates, followed each saddle downhill to both its ends by relaxations in short steps, and gave the vibrations, by differences of its forces. Its basis is def2-SVP on H to F, and def2-TZVP on heavier atoms without the main groups' f functions, with diffuse functions on N, chalcogens and halogens. Every structure, vibration and energy here is from DFT or beyond. ", "energies": "Final energies are single points by PySCF, in the def2-TZVPD basis with density fitting, in SMD's continuum of water at 25 °C, with SMD18's radii for Br and I and at least 2 Å for each metal. Elements past Kr have def2's scalar-relativistic core potentials, and there is no other relativity, no spin–orbit coupling and no counterpoise correction. The second continuum is C-PCM, with 1.2 times the van der Waals radii (1.32 Å for H, and at least 2.4 Å for metals) and no surface tensions. The values in a vacuum are on the same structures. There most ions with two or more negative charges don't bind their last electrons, which only the basis holds in. CCSD(T) is a composite estimate of its basis limit in a vacuum, with ωB97M-V's solvation energy added: Hartree–Fock in quadruple zeta, MP2's correlation extrapolated from triple and quadruple zeta (both by PySCF), and Psi4's DLPNO-CCSD(T) less its local MP2 in triple zeta, with its normal cut-offs, but for a tight one on pairs and looser ones on triples. The bases are jun-cc-pV(n+d)Z for H, B to F and Al to Cl, cc-pwCVnZ for the d block, and aug-cc-pwCVnZ less its highest diffuse shell for the heavier p block, with core potentials from Cu on. The d block's outer cores and the heavier p block's d shells are correlated, and other cores are frozen. On 14 small reactions of ours, the local approximation was 0.014 eV (0.6% of their mean size) from canonical CCSD(T) on average, and at most 0.04 eV (3%), and bound every complex a little too weakly.", "charges_and_bond_orders": "Charges, Wiberg's bond orders (both in intrinsic atomic orbitals) and frontier levels are ωB97M-V's in SMD. Atoms are numbered by their lines in that point's own structure, and angles are in degrees.", "free_energies": "A free energy adds to each method's energy the zero-point and thermal terms of a rigid rotor and harmonic oscillator, with Grimme's free-rotor entropy for soft modes, at 1 mol/L. Each state is the lowest arrangement that was found for it, with no symmetry number or entropy of conformers, so values are for one bond. Changes of conformer and of hydrogen bonds, the moves of protons away from an intermediate's centre or within the reactants' and products' complexes, and a metal's uptake of water are all taken to be fast.", "barriers_and_rates": "The barrier is the largest rise in free energy along the path, from the separate reactants, their complex, or any intermediate that is reached before that rise's top. B3LYP-D4, with estimated thermal terms, judges which minima off the path are so reached. But where such a minimum seemed deep enough to raise the barrier, and its way in lay within about 30 kJ/mol of that top, ωB97M-V at 25 °C settles it for all methods. Every method's barrier is along the path that is lowest by ωB97M-V, which needn't be its own lowest. Rates are Eyring's, with no tunnelling or recrossing. The continuum is that of pure water at 25 °C at every temperature, which is a rough stand-in for a hot or concentrated bath, and its own entropy is counted in the energy. Bringing molecules together costs a gas's entropy here, so a barrier from the separate reactants probably grows too fast with temperature, by roughly 15 kJ/mol in 100 K, and these rates give no reliable activation energy."}, "known_errors": "These calculations missed their check against measurements, in every method. On 31 measured rates of molecules in water, ωB97M-V's barriers are 13 kJ/mol (17%) off on average, which is over a hundredfold in rate. It orders 49 of 53 clearly different pairs of molecules' rates rightly, but its differences are about as far off as the measured ones are large. Against 19 etch rates of Si, Ge and their compounds, each taken as one site's barrier, it's 27 kJ/mol (30%) off, and orders only 16 of 21 clear pairs rightly, so it doesn't predict selectivities. Its 22 activation energies are 30 kJ/mol (51%) too low on average. No molecule tested an oxidation, fluoride's attack on Si, or any bond of Si or Ge but Si–O, and nothing tested HfO₂, ZrO₂, a low-k film or any III–V compound but AlN. For Si–O bonds, ωB97M-V's barriers are 13 kJ/mol (19%) too high on average for four methylsiloxanes with H₃O⁺ and OH⁻, but 30 (30%) too low against six etch rates of silica. H₃O⁺ has to stay beside the bond, and one of its own few waters attacks, so its barrier is probably higher than in a bath. Water's own path also runs in such a bath, so a barrier above water's doesn't mean that this etchant slows the step. In our own tests, three new searches in place of the one, with an earlier and less thorough way of following them up, moved 102 barriers by 4 kJ/mol (6%) on average, 13 of them by over 10, and by at most 26. Converging and vibrating the structures again in a triple-zeta basis on every atom moved 21 smaller cases' barriers by 1.2 kJ/mol (1.4%) on average, and by at most 4. The forces leave out the grid's response. Adding it, on a finer grid, moved 34 structures' free energies by 0.3 kJ/mol on average (0.4% of a typical barrier), and by at most 3.", "separate_reactants": {"about": "The zero of every level is the cluster alone at 1 mol/L, and the etchant together with its waters at 1 mol/L, each in the continuum.", "cluster": {"centre": "Si2", "centre's_charge": 1.8, "centre's_neighbours": [{"atoms": "Si2–O5", "group": "O(Si), which leaves", "length_ang": 1.638, "bond_order": 0.74, "charge": -1.01, "hydrogen_bonds_accepted": 0}, {"atoms": "Si2–C1", "group": "CH₃", "length_ang": 1.844, "bond_order": 0.83, "charge": -0.94, "angle_from_the_leaving_atom": 110}, {"atoms": "Si2–C3", "group": "CH₃", "length_ang": 1.846, "bond_order": 0.82, "charge": -0.94, "angle_from_the_leaving_atom": 111}, {"atoms": "Si2–F4", "group": "F", "length_ang": 1.638, "bond_order": 0.61, "charge": -0.6, "hydrogen_bonds_accepted": 0, "angle_from_the_leaving_atom": 105}], "highest_filled_eV": -10.592, "lowest_empty_eV": 0.923}, "etchant_with_its_waters": {"molecules": "H₃O⁺ + 3 H₂O", "highest_filled_eV": -12.24, "imaginary_modes_counted_as_real_per_cm": ["30i"]}}, "mechanism": "associative: the centre takes a new group, and the bond breaks afterwards", "lowest_path_found": [{"point": "the reactants' complex", "molecules": "Si₂C₂H₉OF + H₃O⁺ + 3 H₂O", "free_energy_at_25_C_kJ_per_mol": {"ωB97M-V": 34.6, "PBE0-D3(BJ)": 30.8, "r²SCAN-D4": 31.5, "LC-ωPBE-D3(BJ)": 34.9, "ωB97M-V in C-PCM": 40.9}, "energy_without_thermal_terms_by_ωB97M-V_kJ_per_mol": -27.0, "centre": "Si2", "centre's_charge": 1.77, "centre's_neighbours": [{"atoms": "Si2–O5", "group": "O(Si), which leaves", "length_ang": 1.654, "bond_order": 0.72, "charge": -1.0, "hydrogen_bonds_accepted": 1}, {"atoms": "Si2–C1", "group": "CH₃", "length_ang": 1.842, "bond_order": 0.84, "charge": -0.93, "angle_from_the_leaving_atom": 111}, {"atoms": "Si2–C3", "group": "CH₃", "length_ang": 1.839, "bond_order": 0.84, "charge": -0.93, "angle_from_the_leaving_atom": 109}, {"atoms": "Si2–F4", "group": "F", "length_ang": 1.645, "bond_order": 0.6, "charge": -0.58, "hydrogen_bonds_accepted": 1, "angle_from_the_leaving_atom": 104}]}, {"point": "saddle 1", "what": "Between the two ends of its descents, Si2–O10 forms, H22 moves from O8 to O9 and H25 moves from O9 to O5.", "unstable_mode_per_cm": "252i", "that_mode_mostly_changes": ["O9–H25", "O5–H25"], "free_energy_at_25_C_kJ_per_mol": {"ωB97M-V": 96.8, "PBE0-D3(BJ)": 99.4, "r²SCAN-D4": 95.4, "LC-ωPBE-D3(BJ)": 100.1, "ωB97M-V in C-PCM": 95.5}, "energy_without_thermal_terms_by_ωB97M-V_kJ_per_mol": 32.5, "centre": "Si2", "centre's_charge": 1.7, "centre's_neighbours": [{"atoms": "Si2–O5", "group": "OH(Si), which leaves", "length_ang": 1.865, "bond_order": 0.44, "charge": -0.88, "hydrogen_bonds_accepted": 0}, {"atoms": "Si2–C1", "group": "CH₃", "length_ang": 1.856, "bond_order": 0.84, "charge": -0.91, "angle_from_the_leaving_atom": 93}, {"atoms": "Si2–C3", "group": "CH₃", "length_ang": 1.853, "bond_order": 0.85, "charge": -0.91, "angle_from_the_leaving_atom": 96}, {"atoms": "Si2–F4", "group": "F", "length_ang": 1.639, "bond_order": 0.62, "charge": -0.59, "hydrogen_bonds_accepted": 0, "angle_from_the_leaving_atom": 88}, {"atoms": "Si2–O10", "group": "OH₂", "length_ang": 2.059, "bond_order": 0.32, "charge": -0.7, "hydrogen_bonds_accepted": 0, "angle_from_the_leaving_atom": 171}], "other_changing_bonds": [{"atoms": "O5–H25", "length_ang": 1.134, "bond_order": 0.49}, {"atoms": "O8–H22", "length_ang": 1.642, "bond_order": 0.14}, {"atoms": "O9–H25", "length_ang": 1.302, "bond_order": 0.34}]}, {"point": "intermediate 1", "what": "an adduct", "molecules": "Si₂C₂H₁₂O₂F⁺ + 3 H₂O", "free_energy_at_25_C_kJ_per_mol": {"ωB97M-V": 80.0, "PBE0-D3(BJ)": 84.8, "r²SCAN-D4": 83.8, "LC-ωPBE-D3(BJ)": 82.8, "ωB97M-V in C-PCM": 79.0}, "energy_without_thermal_terms_by_ωB97M-V_kJ_per_mol": 24.9, "centre": "Si2", "centre's_charge": 1.71, "centre's_neighbours": [{"atoms": "Si2–O5", "group": "OH(Si), which leaves", "length_ang": 2.063, "bond_order": 0.3, "charge": -0.85, "hydrogen_bonds_accepted": 0}, {"atoms": "Si2–C1", "group": "CH₃", "length_ang": 1.853, "bond_order": 0.85, "charge": -0.91, "angle_from_the_leaving_atom": 88}, {"atoms": "Si2–C3", "group": "CH₃", "length_ang": 1.854, "bond_order": 0.85, "charge": -0.91, "angle_from_the_leaving_atom": 88}, {"atoms": "Si2–F4", "group": "F", "length_ang": 1.646, "bond_order": 0.6, "charge": -0.58, "hydrogen_bonds_accepted": 0, "angle_from_the_leaving_atom": 82}, {"atoms": "Si2–O9", "group": "OH₂", "length_ang": 1.843, "bond_order": 0.47, "charge": -0.71, "hydrogen_bonds_accepted": 0, "angle_from_the_leaving_atom": 172}], "imaginary_modes_counted_as_real_per_cm": ["122i", "44i"]}, {"point": "saddle 2", "what": "Between the two ends of its descents, Si2–O5 breaks.", "unstable_mode_per_cm": "87i", "that_mode_mostly_changes": ["Si2–O5"], "free_energy_at_25_C_kJ_per_mol": {"ωB97M-V": 80.6, "PBE0-D3(BJ)": 85.2, "r²SCAN-D4": 83.9, "LC-ωPBE-D3(BJ)": 84.1, "ωB97M-V in C-PCM": 79.7}, "energy_without_thermal_terms_by_ωB97M-V_kJ_per_mol": 27.7, "centre": "Si2", "centre's_charge": 1.73, "centre's_neighbours": [{"atoms": "Si2–O5", "group": "OH(Si), which leaves", "length_ang": 2.306, "bond_order": 0.19, "charge": -0.87, "hydrogen_bonds_accepted": 0}, {"atoms": "Si2–C1", "group": "CH₃", "length_ang": 1.848, "bond_order": 0.86, "charge": -0.91, "angle_from_the_leaving_atom": 84}, {"atoms": "Si2–C3", "group": "CH₃", "length_ang": 1.849, "bond_order": 0.86, "charge": -0.91, "angle_from_the_leaving_atom": 84}, {"atoms": "Si2–F4", "group": "F", "length_ang": 1.636, "bond_order": 0.61, "charge": -0.58, "hydrogen_bonds_accepted": 0, "angle_from_the_leaving_atom": 79}, {"atoms": "Si2–O9", "group": "OH₂", "length_ang": 1.786, "bond_order": 0.53, "charge": -0.71, "hydrogen_bonds_accepted": 0, "angle_from_the_leaving_atom": 173}], "other_imaginary_modes_counted_as_real_per_cm": ["111i"]}, {"point": "the products' complex", "molecules": "SiC₂H₇OF + SiH₄O + H₃O⁺ + 2 H₂O", "energy_without_thermal_terms_by_ωB97M-V_kJ_per_mol": -13.7, "centre": "Si2", "centre's_charge": 1.78, "centre's_neighbours": [{"atoms": "Si2–O5", "group": "OH(Si), which leaves", "length_ang": 3.829, "bond_order": 0, "charge": -0.88, "hydrogen_bonds_accepted": 1}, {"atoms": "Si2–C1", "group": "CH₃", "length_ang": 1.843, "bond_order": 0.84, "charge": -0.94}, {"atoms": "Si2–C3", "group": "CH₃", "length_ang": 1.841, "bond_order": 0.84, "charge": -0.93}, {"atoms": "Si2–F4", "group": "F", "length_ang": 1.652, "bond_order": 0.58, "charge": -0.58, "hydrogen_bonds_accepted": 1}, {"atoms": "Si2–O7", "group": "OH", "length_ang": 1.652, "bond_order": 0.76, "charge": -0.87, "hydrogen_bonds_accepted": 1}]}], "barrier": {"range_over_the_methods_kJ_per_mol": 4.7, "that_range_as_percent_of_ωB97M-V's_barrier": 5, "by_ωB97M-V_it_runs": "from the separate reactants to saddle 1", "its_parts_by_ωB97M-V_kJ_per_mol": {"energy_in_a_vacuum": -3.5, "the_continuum": 36.0, "zero_point_energy": 6.9, "thermal_enthalpy": -3.8, "minus_T_times_entropy": 61.2}, "the_same_rise_by_the_structures'_B3LYP-D4_kJ_per_mol": 108.6}, "rates": [{"celsius": 25, "barrier_by_ωB97M-V_kJ_per_mol": 96.8, "log10_of_the_rate_per_second_with_1_mol_per_L_of_etchant": {"ωB97M-V": -4.2, "PBE0-D3(BJ)": -4.6, "r²SCAN-D4": -3.9, "LC-ωPBE-D3(BJ)": -4.7, "ωB97M-V in C-PCM": -3.9}, "log10_of_the_dilute_rate_constant_from_the_separate_reactants_by_ωB97M-V_L_per_mol_s": -4.2}, {"celsius": 80, "barrier_by_ωB97M-V_kJ_per_mol": 107.6, "log10_of_the_rate_per_second_with_1_mol_per_L_of_etchant": {"ωB97M-V": -3.1, "PBE0-D3(BJ)": -3.4, "r²SCAN-D4": -2.8, "LC-ωPBE-D3(BJ)": -3.5, "ωB97M-V in C-PCM": -2.9}}, {"celsius": 160, "barrier_by_ωB97M-V_kJ_per_mol": 123.1, "log10_of_the_rate_per_second_with_1_mol_per_L_of_etchant": {"ωB97M-V": -1.9, "PBE0-D3(BJ)": -2.2, "r²SCAN-D4": -1.7, "LC-ωPBE-D3(BJ)": -2.3, "ωB97M-V in C-PCM": -1.7}}], "net_reaction": {"about": "That bond's reaction with the neutral reagent, between separate molecules in the continuum with no explicit water, each at 1 mol/L but for water, which is pure. Against eight measured equilibria, ωB97M-V's net reactions are 28 kJ/mol (109%) too favourable for the four in which HF replaces a borate's OH, and 6 (47%) off on average for the rest.", "smiles": "C[Si](C)(F)O[SiH3] + O >> C[Si](C)(O)F + O[SiH3]", "free_energy_at_25_C_kJ_per_mol": {"ωB97M-V": 5.1, "PBE0-D3(BJ)": 5.9, "r²SCAN-D4": 4.7, "LC-ωPBE-D3(BJ)": 7.3, "CCSD(T)": 7.5, "ωB97M-V in C-PCM": 5.5}, "energy_without_thermal_terms_by_ωB97M-V_kJ_per_mol": 18.2}, "other_saddles_or_held_points": {"about": "These are the structures' own B3LYP-D4 energies, with no thermal terms, above the reactants' complex. None is on the paths above.", "list": [{"between": ["the products' complex", "an adduct"], "is_a_saddle": true, "energy_kJ_per_mol": 91.3, "changing_bonds_ang": ["Si–O 1.89", "O–H 1.27", "O–H 1.49", "O–H 1.15", "O–H 1.04"]}, {"between": ["the reactants' complex", "the products' complex"], "is_a_saddle": true, "energy_kJ_per_mol": 93.8, "changing_bonds_ang": ["Si–O 2.33", "O–H 1.30", "O–H 1.13"]}]}, "starts_in_the_search": 10155, "doubts": ["Some of these results are doubtful; see the notes after them."], "series": ["Si–OSiH₃, with F or CH₃ on the centre, in which what changes is the number of CH₃ groups on the centre", "Si(CH₃)₂F–OSiH₃ with each etchant"], "structures_ang": {"the separate cluster": ["C 0.854 1.786 1.025", "Si 0.630 0.085 0.349", "C -0.235 -1.114 1.454", "F 2.125 -0.522 0.061", "O -0.094 0.168 -1.118", "Si -0.979 -0.533 -2.313", "H -0.127 2.251 1.215", "H 1.411 1.756 1.975", "H 1.407 2.421 0.315", "H 0.296 -1.211 2.414", "H -0.294 -2.110 0.986", "H -1.261 -0.769 1.661", "H -0.070 -1.138 -3.316", "H -1.860 -1.585 -1.748", "H -1.803 0.515 -2.959"], "the reactants' complex": ["C -0.384 -3.217 0.682", "Si -0.018 -1.517 0.074", "C 0.725 -1.372 -1.602", "F 1.041 -0.850 1.142", "O -1.355 -0.548 0.168", "Si -2.662 -0.306 1.172", "O 3.055 1.591 -1.017", "O 0.822 2.652 -0.269", "O -1.098 1.644 -1.635", "O 0.414 1.745 2.102", "H 0.531 -3.831 0.686", "H -0.790 -3.194 1.706", "H -1.124 -3.705 0.026", "H 0.905 -0.318 -1.863", "H 0.049 -1.806 -2.356", "H 1.683 -1.914 -1.643", "H -2.253 -0.507 2.581", "H -3.734 -1.263 0.817", "H -3.122 1.083 0.957", "H 3.506 2.090 -1.718", "H -1.307 0.843 -1.111", "H 2.930 0.700 -1.383", "H 0.671 2.328 0.692", "H 1.692 2.234 -0.598", "H -1.902 2.188 -1.606", "H 0.050 2.283 -0.839", "H 0.966 2.151 2.790", "H 0.708 0.817 2.044"], "saddle 1": ["C 1.136 -0.519 0.962", "Si 0.556 0.038 -0.710", "C 1.407 -0.370 -2.305", "F -0.670 1.123 -0.795", "O -0.729 -1.309 -0.820", "Si -0.856 -2.736 -1.707", "O 0.606 2.750 1.717", "O -1.888 1.429 2.092", "O -2.459 -0.825 0.825", "O 1.729 1.716 -0.488", "H 0.319 -0.418 1.693", "H 1.388 -1.590 0.903", "H 2.010 0.030 1.334", "H 2.288 0.261 -2.485", "H 0.711 -0.246 -3.150", "H 1.745 -1.420 -2.299", "H -1.026 -2.412 -3.138", "H 0.369 -3.538 -1.503", "H -2.046 -3.433 -1.174", "H 1.167 2.623 2.500", "H 0.420 3.703 1.698", "H -2.226 0.014 1.331", "H -2.001 1.371 3.053", "H -1.006 1.843 1.960", "H -1.543 -1.113 -0.055", "H -2.513 -1.535 1.485", "H 1.709 2.340 -1.233", "H 1.405 2.222 0.310"], "intermediate 1": ["C -1.780 0.410 -0.441", "Si 0.010 0.164 -0.028", "C 1.364 -0.176 -1.249", "F 0.371 -0.083 1.558", "O -0.348 -1.866 0.048", "Si -0.145 -2.899 1.360", "O -1.092 -2.917 -2.199", "O 2.857 2.630 0.643", "O 0.392 1.959 0.144", "O -1.164 3.390 1.664", "H -2.005 1.448 -0.724", "H -2.398 0.141 0.431", "H -2.073 -0.254 -1.268", "H 0.991 -0.823 -2.058", "H 1.770 0.745 -1.690", "H 2.183 -0.717 -0.748", "H 1.264 -2.866 1.805", "H -1.047 -2.489 2.456", "H -0.501 -4.252 0.878", "H -1.939 -2.545 -2.496", "H -0.461 -2.683 -2.899", "H -0.644 -2.272 -0.835", "H 3.365 2.781 -0.171", "H 3.333 1.918 1.102", "H 1.352 2.220 0.335", "H -0.213 2.516 0.737", "H -1.460 2.887 2.440", "H -1.982 3.634 1.201"], "saddle 2": ["C -1.760 0.412 -0.426", "Si 0.028 0.259 0.014", "C 1.365 -0.301 -1.134", "F 0.328 -0.014 1.598", "O -0.447 -1.991 0.190", "Si -0.180 -2.952 1.522", "O -1.253 -3.073 -2.078", "O 2.873 2.748 0.403", "O 0.441 1.996 0.084", "O -1.082 3.666 1.301", "H -2.011 -0.277 -1.246", "H -2.013 1.437 -0.736", "H -2.385 0.142 0.440", "H 2.111 -0.892 -0.582", "H 0.944 -0.945 -1.920", "H 1.872 0.552 -1.610", "H 1.244 -2.875 1.923", "H -1.036 -2.502 2.643", "H -0.522 -4.348 1.158", "H -1.919 -2.499 -2.488", "H -0.528 -3.105 -2.724", "H -0.747 -2.410 -0.670", "H 3.343 2.193 1.046", "H 3.384 2.665 -0.419", "H 1.415 2.286 0.212", "H -0.175 2.653 0.573", "H -1.409 3.311 2.144", "H -1.881 3.864 0.785"], "the products' complex": ["C 2.098 2.499 0.110", "Si 0.519 1.649 -0.315", "C -0.870 2.694 -0.921", "F 0.878 0.585 -1.526", "O -1.869 -1.197 0.615", "Si -3.133 -1.163 -0.471", "O -0.048 0.731 0.937", "O 1.583 -1.059 2.227", "O 1.263 -2.196 -1.592", "O 0.241 -2.703 0.675", "H 2.501 3.031 -0.767", "H 2.853 1.775 0.457", "H 1.930 3.235 0.913", "H -0.574 3.247 -1.827", "H -1.750 2.077 -1.161", "H -1.160 3.425 -0.149", "H -3.679 -2.537 -0.498", "H -4.167 -0.200 -0.024", "H -2.650 -0.772 -1.818", "H 0.590 0.181 1.455", "H 0.806 -2.167 1.319", "H 1.488 -1.156 3.189", "H 2.538 -0.999 2.062", "H 1.146 -1.231 -1.694", "H 0.779 -2.596 -2.333", "H -1.315 -0.379 0.746", "H -0.655 -2.225 0.654", "H 0.656 -2.548 -0.265"]}, "notes_on_the_results": {"doubts": ["For intermediate 1: a further imaginary mode of 122i cm⁻¹ remained, though it was pushed along that mode and relaxed again.", "For saddle 2: a further imaginary mode of 111i cm⁻¹ remained, though it was pushed along that mode and relaxed again."]}, "run_times": ["search by a learned potential (OrbMol-v2) plus a model of solvation (28 atoms): 855 s on 32 vCPUs (AMD EPYC).", "convergence of saddles, with the descents to their ends, by B3LYP-D4 in C-PCM water, in PySCF, 6 runs (28 atoms): 472 to 1,694 s each on 8 vCPUs (AMD EPYC, Intel Xeon).", "relaxation of the lowest candidates by B3LYP-D4 in C-PCM water, in PySCF, 4 runs (28 atoms): 311 to 743 s each on 8 vCPUs (AMD EPYC, Intel Xeon).", "vibrations by B3LYP-D4 in C-PCM water, in PySCF, 6 runs (15 to 28 atoms): 158 to 994 s each on 16 vCPUs (AMD EPYC, Intel Xeon).", "def2-TZVPD single points in PySCF, in four functionals in SMD water, and in ωB97M-V also in C-PCM and a vacuum, 11 runs (3 to 28 atoms): 18 to 915 s each on 4 vCPUs (AMD EPYC, Intel Xeon).", "search by a learned potential (OrbMol-v2) plus a model of solvation, 3 runs (12 to 15 atoms): 17 to 310 s each on 16 vCPUs (AMD EPYC).", "relaxation of the lowest candidates by B3LYP-D4 in C-PCM water, in PySCF, 5 runs (3 to 15 atoms): 17 to 198 s each on 4 vCPUs (AMD EPYC).", "vibrations by B3LYP-D4 in C-PCM water, in PySCF, 4 runs (3 to 13 atoms): 7 to 175 s each on 4 vCPUs (AMD EPYC, Intel Xeon).", "search by a learned potential (OrbMol-v2) plus a model of solvation, 2 runs (3 to 6 atoms): 10 to 18 s each on 4 vCPUs (AMD EPYC)."]}